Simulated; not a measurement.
{"formula": "Na3PaPu3Se8", "space_group": "R-3m", "property": "refractive index and optical absorption", "method": {"name": "r²SCAN+rVV10 by independent particles, moved to HSE06's gap, without excitons, local fields, phonons or spin–orbit coupling", "program": "dft", "known_error": "We have no test on magnets, and in our tests on 54 other crystals with direct gaps over 1.2 eV, it missed the refractive index measured below the gap by 3% on average."}, "notes": ["Spin–orbit coupling, which is left out, splits a partly filled f shell, and may change the gap and this spectrum markedly.", "The onsets share the error of HSE06's gap. We have no test on such magnets, and in our tests on four magnetic dioxides of actinides HSE06 missed the measured gap by 0.3 eV on average.", "The remaining notes are on the crystal's structure and ground state.", "Few compounds of Pa have been made, so a missing competing phase is likelier than usual.", "A partly filled 5f shell has several states in r²SCAN, and a calculation can end in one that is up to 0.1 eV per atom above the lowest, with another gap and another ranking of the magnetic orders.", "The ground state's moments on protactinium and plutonium are the spins alone, without the orbital moments that spin–orbit coupling brings. The real moments on protactinium and plutonium, and their order, may be quite different, or they may vanish.", "r²SCAN puts the filled 5f levels of protactinium and plutonium too high and the empty ones too low, so the real gap may be much wider than r²SCAN's.", "r²SCAN+rVV10 can choose the wrong magnetic order, or give one to a crystal that really has none."], "caution": "Some of these results are doubtful; see the notes after them.", "structure": {"cell": {"a": 8.452, "c": 20.395}, "sites": [["Na", "9d", 0.5, 0, 0.5], ["Pa", "3a", 0, 0, 0], ["Pu", "9e", 0.5, 0, 0], ["Se", "6c", 0, 0, 0.2548], ["Se", "18h", 0.1626, 0.8374, 0.0775]], "relaxed_in": "r²SCAN+rVV10", "starting_structure": "a calculated one from the Alexandria database"}, "values": {"refractive_index_at_long_wavelengths": 2.44, "electronic_permittivity": 5.97, "refractive_index_at_589_nm": 2.16, "refractive_index_at_589_nm_by_polarisation": {"across c": 2.09, "along c": 2.31}, "birefringence_at_long_wavelengths": 0.382, "birefringence_at_589_nm": 0.22, "abbe_number": null, "onset_of_direct_absorption_at_1_per_μm_eV": 1.73, "onset_above_band_gap_eV": 0.0, "onset_of_direct_absorption_at_10_per_μm_eV": 1.75, "direct_absorption_at_589_nm_per_μm": 2.7, "efficiency_of_an_ideal_solar_cell_0.5_μm_thick_by_direct_absorption_percent": 25.0}, "ground_state": {"method": "r²SCAN+rVV10", "program": "dft", "energy_above_hull_meV_per_atom": 18, "magnetic_order": "ferromagnetic", "kind_of_order_is_decided_in_this_method": false}, "notes_on_the_results": {"notes": ["Every transition is moved up by 1.50 eV, which makes the least direct gap 1.73 eV, as in HSE06. That is also its band gap.", "The transition across r²SCAN+rVV10's least direct gap, at Γ, is forbidden or nearly so: its Kane energy 2|p|²/m is under 0.01 eV. The first transition at that point whose mean Kane energy is 1 eV or more lies 2.93 eV higher. But absorption is strong just above that gap, so the transition across the least direct gap doesn't describe the edge.", "The polarisations' onsets lie close together: their spread, from where one reaches 1 per μm to where all do, is 0.04 eV.", "Up to 9 eV, the mean ε₂, smoothed by 0.1 eV, has 5 peaks, of which the lowest in energy and the most prominent are 2.9 at 1.9 eV, 3.0 at 2.9 eV, 6.6 at 5.3 eV and 6.5 at 6.4 eV.", "Light of 589 nm lies above the direct gap, so the index there is the real part of a complex one, which we haven't tested and which can change fast with the wavelength. The mean index rises by 0.0293 from 656 to 486 nm, for an Abbe number of 40.0, which doesn't count, since the crystal absorbs at or near those wavelengths.", "Sunlight (AM1.5G) offers 21.5 mA/cm² above the band gap of 1.73 eV, of which a film 500 nm thick on a mirror, with no reflection at its front, absorbs 19.0. With only the radiative loss of a perfect absorber with that gap, a film's efficiency would be 25.0%. That is as uncertain as the absorption near the edge.", "The shift exceeds the gap that it corrects, so the strength of the absorption near the edge is uncertain. Where that absorption is strong, the index is uncertain too, even at long wavelengths. In a magnet one shift for all transitions is crude, and those within an ion's own shell, which colour many such crystals, are missing. With Pa and Pu, spin–orbit coupling could lower the edge by anything from almost nothing to about 1.2 eV, and no value from this spectrum is corrected for that. If p, d or f levels of Pa and Pu form a band edge, spin–orbit coupling mixes them, which can brighten a weak or forbidden transition, though not one that parity forbids. r²SCAN+rVV10 misplaces the f levels of Pa and Pu, so the transitions from or to them are unreliable.", "The remaining notes are on the crystal's structure and ground state.", "The magnetic order is undecided, since the lowest states are too close to rank with confidence."]}, "run_times": {"this_property": ["HSE06 single point with band energies, 2 runs (15 atoms, 16 k-points, bands at 2 k-points, spin-polarised): 3.9 to 14 min each on 16 vCPUs (Intel Xeon).", "PBEsol+U single point, 6 runs (15 atoms, 9 k-points, spin-polarised): 19 s to 4.1 min each on 4 vCPUs (Intel Xeon), summing to 13 min.", "PBEsol+U search for the lowest filling of the orbitals (15 atoms, 9 k-points, spin-polarised, light settings): 1.9 min on 4 vCPUs (Intel Xeon).", "r²SCAN+rVV10 single point with independent-particle optics, 2 runs (15 atoms, 98 k-points, spin-polarised): 2.0 min (1 k-point for the optics, 68 empty bands) and 9.6 min (123 empty bands, k·p interpolation between the k-points) on 16 vCPUs (Intel Xeon).", "Together these used 8.8 vCPU-hours."]}}